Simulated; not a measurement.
{"formula": "CsLiGeSe3", "space_group": "C2/m", "property": "point defect", "of": {"defect": "Se vacancy", "site_is_one_of": [["Se", "4i", 0.3535, 0, 0.0644], ["Se", "8j", 0.0806, 0.1853, 0.2655]]}, "method": {"name": "r²SCAN+rVV10 supercell at one k-point, searched from several starting structures in PBEsol, corrected for its size, and set against HSE06's band edges", "program": "VASP 6.6.1, with our DFT code for the band edges and the permittivity, and pydefect 0.10.1 for the correction", "known_error": "Seven anion vacancies' levels were 0.6 eV from measured ones on average; formation energies were 0.5 eV off for Schottky and Frenkel pairs, nearly all in halides, and a like calculation of neutral oxygen vacancies was 0.8 eV off."}, "notes": ["Charges from +2 to 0 were calculated, in a supercell of 48 atoms whose images lie 11.0 Å apart. There, at one mean-value k-point, away from Γ, VASP relaxed eight defect structures with PBEsol, and then, with r²SCAN+rVV10, the best at each charge that the defect held. A relaxation stops, often at its first step in the second functional, once it is predicted to gain under 4 meV more in the first or 8 meV in the second, and that gain is counted. One that runs out of steps may have up to 50 meV left. The size correction (after Kumagai and Oba) uses a static permittivity of 4.5 to 7.8 by axis.", "Only the nearest neighbours are listed, so longer bonds may be left out.", "The remaining notes are on the crystal's structure and ground state.", "The gap in r²SCAN+rVV10 is typically 20 to 30% too narrow, by our tests."], "caution": "Some of these results are doubtful; see the notes after them.", "values": {"stable_charges": null, "transition_levels": null, "formation_energy_with_fermi_level_at_valence_band_top_eV": null, "formation_energy_with_fermi_level_in_mid_gap_eV": null}, "structure": {"cell": {"a": 9.083, "b": 10.361, "c": 9.023, "beta": 105.31}, "sites": [["Cs", "4i", 0.2328, 0, 0.6465], ["Li", "4g", 0, 0.2929, 0], ["Ge", "4i", 0.1717, 0, 0.1934], ["Se", "4i", 0.3535, 0, 0.0644], ["Se", "8j", 0.0806, 0.1853, 0.2655]], "relaxed_in": "r²SCAN+rVV10", "starting_structure": "a calculated one from the Alexandria database"}, "ground_state": {"method": "r²SCAN+rVV10", "program": "our DFT code", "energy_above_hull_meV_per_atom": 122, "magnetic_order": "none"}, "notes_on_the_results": {"notes": ["The perfect crystal gains by a distortion that a defect or a carrier set off in another calculation, so it is probably unstable at 0 K, and these numbers are for the undistorted form.", "The band edges are HSE06's, by our DFT code, 2.7 eV apart. Aligned by the mean electrostatic potential, HSE06's valence-band top lies 0.33 eV below r²SCAN+rVV10's, and its conduction-band bottom 0.27 eV above r²SCAN+rVV10's, whose gap is 2.10 eV with the supercell's settings. Unless it is said below, a deep level stays put while those edges move, so its depth changes by that edge's shift.", "The defect's levels aren't settled, since at a charge of +2 and +1 the whole cell rearranged. Started from the same rearrangement, the perfect supercell gains nothing that matters in PBEsol, so the rearrangement is the defect's own, and reaches too far for this cell.", "The study goes on without counting those runs of the defect, so none of the numbers below is settled. That leaves no calculated state at a charge of +2 and +1, though one there may be stable. It may lie far lower, so any formation energy below may be far too high, and any charge beyond those that were calculated is a guess. The states that are counted give no level in the gap.", "At a charge of 0, one Li atom nearby moves 1.4 Å away from the site, and then has 4 Se at 2.64 to 2.86 Å and 1 Ge at 3.06 Å, while one other Li atom moves 1.4 Å away from the site.", "Formation energy, not settled: 0.05 eV with the Fermi level in mid-gap (0.05 eV at the valence-band top and 0.05 eV at the conduction-band bottom), under the conditions of growth that favour the defect most, with a chemical potential, counted from the element at 0 K, of −0.54 eV for Se, in equilibrium with solid Cs₂Ge₂Se₅ from OQMD and solid CsGeSe₂ from Alexandria. Under the conditions that favour it least, it costs 0.39 eV more. These energies put the crystal 122 meV per atom above its competing phases of other formulas, so it is taken as level with them, which narrows the chemical potentials' range or fixes them.", "At a charge of +2 and +1 at least one starting structure didn't settle, or rearranged the whole cell, and is left out. It didn't settle on every site, so a lower one may have been missed. No run was made at a negative charge, since the search stops where PBEsol shows no level of the defect's own for more electrons, so such a state isn't ruled out.", "These further numbers aren't settled. States at a charge of +2 and +1 aren't counted, since the whole cell rearranged. If they are counted, then by r²SCAN+rVV10's own states, at +2, +1 and 0, (+2/+1) lies 0.44 eV above the valence-band top, and (+1/0) lies 0.62 eV above the valence-band top."]}, "run_times": {"this_property": ["Our DFT code, r²SCAN single point, 2 runs (12 atoms): 31 s (30 k-points) and 44 s (96 k-points) on 4 vCPUs (Intel Xeon).", "Our DFT code, r²SCAN single point with band energies (12 atoms, 30 k-points, bands at 44 k-points): 13 s on 16 vCPUs (Intel Xeon).", "Our DFT code, r²SCAN single point with band energies, 3 runs (12 atoms): from 20 s (30 k-points, bands at 11 k-points) to 31 s (50 k-points, bands at 4 k-points) on 4 vCPUs (Intel Xeon), summing to 73 s.", "Our DFT code, HSE06 single point with band energies (12 atoms, 30 k-points, bands at 4 k-points): 3.9 min on 16 vCPUs (Intel Xeon).", "Our DFT code, r²SCAN DFPT Γ-point phonons, permittivity and Born charges with their ground state (12 atoms, 45 k-points, further k-points of its own for the field's response): 76 s on 16 vCPUs (Intel Xeon).", "pydefect, finite-size charge corrections, 6 runs: 2 to 3 s each on 4 vCPUs, summing to 14 s.", "Its runs, timed or not, include those on the perfect crystal, and any on an element, but not those behind its hull of competing phases."]}}